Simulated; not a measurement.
{"formula": "In3GaO6", "space_group": "Ia-3", "property": "large polarons", "method": {"name": "r²SCAN, by Fröhlich's model and Feynman's solution of it, from the band masses, the Born charges and the vibrations at Γ", "program": "dft", "known_error": "In our tests on six simple semiconductors and halides, the electrons' coupling lay within 20% of the value that follows from measurements in five (listed by Devreese, arXiv:cond-mat/0004497) and was half of it in CuCl (whose measured phonon we took from memory), and holes, edges of d or f bands and compounds of Pb, Bi or Po weren't tested."}, "notes": ["Spin–orbit coupling is left out. Where the edge is made of the p, d or f levels of In, it can change a mass severalfold, and the other values change with the mass.", "Masses are in electron masses, at the polar phonons' energy from each band edge, and α is the Fröhlich coupling. The model leaves out short-range forces, which can trap a carrier whatever its α.", "Here k is in the reciprocal vectors of the cell that is given.", "The remaining notes are on the crystal's structure and ground state.", "The gap of an oxide of Zn, Cd, In or tetravalent Sn in r²SCAN is often half the real one."], "caution": "The crystal's structure or ground state is in some doubt; see the notes after the results.", "structure": {"cell": {"a": 9.935}, "sites": [["In", "24d", 0.2864, 0, 0.25], ["Ga", "8a", 0, 0, 0], ["O", "48e", 0.0868, 0.1331, 0.6291]], "relaxed_in": "r²SCAN", "starting_structure": "an ordered model of a disordered alloy, made by putting other elements into a structure from the Materials Project or the Crystallography Open Database and relaxing it with the learned potential PET-OMat"}, "values": {"electron_frohlich_coupling": 0.924, "electron_polaron_binding_meV": 66, "electron_polaron_mass_m_e": 0.25, "hole_frohlich_coupling": null, "hole_polaron_binding_meV": null, "hole_polaron_mass_m_e": null, "mean_longitudinal_polar_phonon_meV": 71}, "ground_state": {"method": "r²SCAN", "program": "dft", "energy_above_hull_meV_per_atom": 39, "magnetic_order": "none"}, "notes_on_the_results": {"notes": ["ε∞ is 4.28 and ε₀ is 11.2, and 1/ε∞ − 1/ε₀, as a mean over directions, is 0.144. The longitudinal polar modes that screen most lie between 64 and 78 meV.", "Electrons, at Γ: the conductivity mass is 0.21, and α uses ⟨√m⟩² = 0.21. Summed over the polar modes, α is 0.92, and with a mean phonon of 71 meV the length √(ħ/2mω) is 15.9 Å. The polaron is bound by 66.3 meV, and its mass is 0.25.", "Holes, at a point near k = (0.31, 0, 0): the conductivity mass is 4.7, and α uses ⟨√m⟩² = 8.3. Summed over the polar modes, α is 5.77, and with a mean phonon of 71 meV the length √(ħ/2mω) is 2.5 Å. The polaron is bound by 454 meV, and its mass is 69. With the band's anisotropy, the coupling is taken to add to the polaron's mass as α = 7.01 would in a round band. By direction and band, the masses run from about 2.3 to 12 or more, so one mass stands for them only roughly. The polaron's binding and mass are unsure, since so strongly coupled a carrier may well trap itself and hop, which a large polaron's model doesn't describe. None of these numbers for the holes counts as a value, since in r²SCAN another valley at H, or a flat stretch of the band, lies within 0.05 eV of their edge, and the model leaves that out.", "The remaining notes are on the crystal's structure and ground state.", "Another structure of this formula, one from Alexandria in space group R-3, lies 19 meV per atom below the crystal."]}, "run_times": {"this_property": ["r²SCAN DFPT Γ-point phonons, permittivity and Born charges with their ground state (40 atoms, 32 k-points, 32-point k-mesh for the density and further k-points of its own for the field's response): 2.5 min on 16 vCPUs (AMD EPYC).", "r²SCAN single point with band energies, 2 runs (40 atoms, 3×3×3 k-mesh): 17 s (bands at 56 k-points) and 22 s (bands at 98 k-points) on 16 vCPUs (AMD EPYC).", "r²SCAN single point with band energies, 2 runs (40 atoms, 3×3×3 k-mesh, bands at 2 k-points): 13 to 14 s each on 4 vCPUs (AMD EPYC).", "Together these used 52 vCPU-minutes."]}}